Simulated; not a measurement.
{"formula": "Mg3Si2O5(OH)4", "space_group": "P31m", "property": "a calculation that gave no result", "of": {"calculation": "a switching path"}, "method": {"name": "a switching path, for the crystal as relaxed in r²SCAN+rVV10", "program": "The DFT code for the ground state"}, "notes": ["The remaining notes are on the crystal's structure and ground state.", "The gap in r²SCAN+rVV10 is typically 20 to 30% too narrow, by our tests."], "structure": {"cell": {"a": 5.302, "c": 7.216}, "sites": [["Mg", "3c", 0.3316, 0, 0], ["H", "1a", 0, 0, 0.2891], ["H", "3c", 0.6527, 0, 0.7329], ["Si", "2b", "1/3", "2/3", 0.3837], ["O", "1a", 0, 0, 0.1562], ["O", "2b", "1/3", "2/3", 0.1629], ["O", "3c", 0.5076, 0, 0.4675], ["O", "3c", 0.6656, 0, 0.8657]], "relaxed_in": "r²SCAN+rVV10", "starting_structure": "a measured one from the Crystallography Open Database"}, "ground_state": {"method": "r²SCAN+rVV10", "program": "dft", "energy_above_hull_meV_per_atom": 0, "magnetic_order": "none"}, "notes_on_the_results": {"notes": ["The polarisation would be the change from a reference, a non-polar structure halfway to the reversed crystal, and each one that DFT was given couldn't be relaxed, or changed too far as it relaxed. The search found only far references, which take a large shear, or a shift of over 1.2 Å for some atom or 0.56 Å as a root mean square. A real crystal may well not switch by so long a route."]}, "run_times": {"this_calculation": ["r²SCAN+rVV10 relaxation, 2 runs (18 atoms): 6 s (75 k-points, 2 steps) and 14 s (60 k-points, 20 steps) on 16 vCPUs (AMD EPYC).", "r²SCAN+rVV10 single point (18 atoms, 288 k-points): 7 s on 16 vCPUs (AMD EPYC).", "Together these used 7.2 vCPU-minutes."]}}